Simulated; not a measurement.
{"formula": "La3Pt4Zn2", "space_group": "C2/m", "property": "optical response and colour of a metal", "method": {"name": "r²SCAN", "program": "dft", "known_error": "In our tests on 21 metals, its reflectance near 633 nm missed the measured one by 4 percentage points in the median, but by 19 to 28 in copper, TiN and AuAl₂, and in an earlier test by 38 in VN."}, "notes": ["The spectrum is that of independent particles, without local fields or spin–orbit coupling. The free electrons' damping isn't calculated, but taken as 0.1 eV. The transitions between bands are smeared by 0.1 eV, and their lifetimes, which would smooth peaks and dips, are left out.", "A reflectance is a flat surface's at normal incidence, and the colour is that of its mirror reflection in daylight. They and ε are means over polarisations. The film is free-standing and has that mean ε, and the sunlight is AM1.5G. The sphere is far smaller than the wavelength, and a value for a range is a mean over photon energy. The dip is the lowest clear local minimum from 390 to 750 nm, and its place is only rough.", "r²SCAN misplaces the f levels of La, so the transitions from or to them are unreliable.", "The lowest plasmon is taken as the first energy at which ε₁ rises through zero with an ε₂ under 2, or under 5 if that zero is sharp. The strongest peak of energy loss can lie far higher. Over 8 eV ε₁ often grazes zero, so the plasmon can be many eV wide, and another zero could have counted. Its energy hasn't been tested against measurement."], "structure": {"cell": {"a": 11.512, "b": 4.294, "c": 8.832, "beta": 114.62}, "sites": [["La", "2a", 0, 0, 0], ["La", "4i", 0.3608, 0, 0.3051], ["Pt", "4i", 0.082, 0, 0.4119], ["Pt", "4i", 0.2945, 0, 0.9286], ["Zn", "4i", 0.335, 0, 0.6634]], "relaxed_in": "r²SCAN", "starting_structure": "a calculated one from the Alexandria database"}, "values": {"unscreened_plasma_energy_of_free_electrons_eV": 3.53, "least_unscreened_plasma_energy_over_polarisations_eV": 2.85, "polarisation_of_plasmon_and_onset": "in the direction in which the crystal conducts best", "lowest_plasmon_eV": 12.47, "interband_onset_eV": null, "reflectance_percent": {"450 nm": 44, "550 nm": 43, "633 nm": 49, "650 nm": 50}, "permittivity_at_633_nm": {"ε1": -1.3, "ε2": 13}, "dip_in_reflectance": {"wavelength_nm": 500, "reflectance_percent": 41}, "interband_ε2": {"0.5 eV": 62, "0.75 eV": 44, "1 eV": 33, "1.25 eV": 27, "1.5 eV": 22, "2 eV": 13, "3 eV": 15, "5 eV": 7.4}, "plasmonic_quality_−ε1/ε2_at_633_nm": 0.1, "colour_CIELAB": {"L*": 72, "a*": 5, "b*": 0, "C*": 5}, "sunlight_absorbed_by_an_opaque_piece_percent": 44, "daylight_through_a_10_nm_film_percent": 35, "width_of_hyperbolic_range_eV": 0.0, "absorption_of_a_small_sphere_in_water_um2_per_um3": {"400 to 700 nm": 16, "700 to 1350 nm": 6.0}, "mean_interband_ε2_from_800_to_2500_nm": 35}, "ground_state": {"method": "r²SCAN", "program": "dft", "energy_above_hull_meV_per_atom": 20, "magnetic_order": "none"}, "notes_on_the_results": {"notes": ["The free electrons' plasma energy is 3.53 eV (4.0 along b, 3.6 at 29° from c and 2.9 at 54° from a). The plasmon is given for light polarised in the direction in which the crystal conducts best. That polarisation's ε₁ first rises through zero at 2.24 eV, but with an ε₂ of 12 that is too damped to count as a plasmon. The lowest zero that is sharp, or has little loss, is the plasmon at 12.47 eV.", "Up to 8 eV, the mean ε₂ of the transitions between bands has a local peak of 16 at 3.2 eV. For light polarised in the direction in which the crystal conducts best, the ε₂ of the transitions between bands is already over 1 at 0.3 eV, the lowest energy that is looked at, so no onset is given. A clear window, in which it stays under 1 just above the plasmon, is looked for only where the plasmon lies under 5 eV.", "At 633 nm, by axis, ε is −4.8 + 14i along b, −1.8 + 14i at 18° from c and 2.6 + 12i at 43° from a. Depending on the polarisation, the reflectance runs from 41 to 56%, a contrast of 14 points by the unrounded values.", "The absorption of a small sphere of it in water has no strong, clear peak between 0.5 and 5 eV, but rises to 70 μm² per μm³ by 5 eV. The sphere's plasmon needs ε₁ near −3.5 and a small ε₂.", "From 3.15 eV to 3.75 eV, ε₁ is negative for one polarisation and positive for another, and that is the widest of several such stretches. But to count as hyperbolic it has to be larger in size than ε₂ in both, and no such range is 0.05 eV wide. Within that stretch it comes nearest at 3.37 eV, where ε is −2.2 + 14i at 17° from a and 2.5 + 17i at 42° from c."]}, "run_times": {"this_property": ["r²SCAN single point with independent-particle optics (9 atoms, 336 k-points, 179 bands, k·p interpolation between the k-points): 4.3 min on 4 vCPUs (AMD EPYC)."]}}